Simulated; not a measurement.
{"formula": "PbBiO2Cl", "space_group": "Cmcm", "property": "relaxed structure and ground state", "method": {"name": "r²SCAN+rVV10", "program": "dft", "spin_orbit_shift_from": {"band gap": "r²SCAN+rVV10+SOC", "formation energy": "r²SCAN+rVV10+SOC"}, "in_general": "The crystal is relaxed with density functional theory in a plane-wave PAW code, using r²SCAN+rVV10, with spin. That is r²SCAN, a meta-GGA functional, with the nonlocal rVV10 term for dispersion forces. DFT starts from a learned potential's guess (PET-MAD or PET-OMat) where that lies near the starting structure, and from the starting structure too where the guess goes far. A few collinear magnetic orders are tried wherever a moment survives, and the relaxation keeps the starting symmetry unless such an order lowers it. All this is at 0 K, for perfectly ordered crystals, without zero-point energy, spin–orbit coupling or a Hubbard U."}, "structure": {"cell": {"a": 5.619, "b": 12.311, "c": 5.569}, "sites": [["Pb", "4c", 0, 0.1077, 0.25], ["Bi", "4c", 0, 0.4101, 0.25], ["O", "8e", 0.2627, 0, 0], ["Cl", "4c", 0, 0.7544, 0.25]], "relaxed_in": "r²SCAN+rVV10", "starting_structure": "a measured one from the Crystallography Open Database", "before_relaxation": {"space_group": "Cmcm", "cell": {"a": 5.627, "b": 12.425, "c": 5.575}, "sites": [["Pb", "4c", 0, 0.115, 0.25], ["Bi", "4c", 0, 0.41, 0.25], ["O", "8e", 0.25, 0, 0], ["Cl", "4c", 0, 0.75, 0.25]]}}, "values": {"volume_Å3_per_atom": 19.26, "density_g_per_cm3": 8.34, "formation_energy_eV_per_atom": -1.494, "cohesive_energy_eV_per_atom": 4.03, "band_gap_eV": 2.46, "least_direct_gap_eV": 2.48, "formation_energy_with_spin_orbit_eV_per_atom": -1.35, "band_gap_with_spin_orbit_eV": 2.29, "magnetic_order": "none"}, "measured": ["Measured at an unlisted temperature: a = 5.627 Å, b = 12.425 Å and c = 5.575 Å (Arkiv for Mineralogi och Geologi 2, 565, 1960; COD 9012425). The relaxed volume is 1.2% smaller. In the measured cell, the relaxed fractional coordinates put every atom within 0.10 Å of its measured place."], "notes_on_the_results": {"notes": ["Relaxed PbBiO₂Cl: space group Cmcm, 10 atoms in the primitive cell, 19.26 Å³ per atom, 8.34 g/cm³", "Neighbours: Pb has 4 O at 2.42 Å and 4 Cl (2 at 3.26 and 2 at 3.34 Å). Bi has 4 O at 2.22 Å [BiO₄, all to one side, with angles of 74, 78 and 120°]. O has 2 Bi at 2.22 Å and 2 Pb at 2.42 Å. Cl has 4 Pb (2 at 3.26 and 2 at 3.34 Å). The shortest Bi–Bi distance is 3.56 Å, Pb–Bi 3.72 Å and Pb–Pb 3.84 Å.", "Formation energy: −1.494 eV per atom, from fcc Pb (space group Fm-3m), rhombohedral Bi (space group R-3m), O₂ molecules and Cl₂ molecules.", "Magnetism: no moments survive from a start with parallel spins.", "Band gap (r²SCAN+rVV10): 2.46 eV, indirect, from a point near k = (0, 0, 0.2) to Γ. At their nearest, the two edges' k-points lie 0.23 Å⁻¹ apart. The least direct gap is 2.48 eV, at Γ. Here k is in the reciprocal axes of the conventional cell.", "Band gap in r²SCAN+rVV10, with spin–orbit coupling: 2.29 eV, against 2.46 eV without it. With it the least direct gap is 2.32 eV.", "In r²SCAN+rVV10 the coupling raises the formation energy by 0.144 eV per atom, to −1.350."]}, "run_times": {"this_calculation": ["r²SCAN+rVV10 single point, 2 runs (10 atoms): 4 s (36 k-points) and 6 s (48 k-points, spin-polarised) on 4 vCPUs (AMD EPYC).", "r²SCAN+rVV10 relaxation (10 atoms, 48 k-points, 7 steps): 9 s on 4 vCPUs (AMD EPYC).", "r²SCAN+rVV10 relaxation (10 atoms, 200 k-points, 2 steps): 5 s on 16 vCPUs (AMD EPYC).", "r²SCAN+rVV10 single point with band energies, 3 runs (10 atoms, 48 k-points): from 6 s (bands at 23 k-points) to 8 s (bands at 59 k-points) on 4 vCPUs (AMD EPYC), summing to 21 s.", "r²SCAN+rVV10+SOC single point with band energies, 2 runs (10 atoms, 36 k-points): 6 s (bands at 10 k-points) and 8 s (with a search for the band edges over many further k-points) on 16 vCPUs (AMD EPYC).", "Together these used 7.7 vCPU-minutes."]}}